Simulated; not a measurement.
{"formula": "CsRb2Pb2Br7", "space_group": "C2/m", "property": "spin–orbit splittings at the band edges", "method": {"name": "r²SCAN with spin–orbit coupling", "program": "dft", "known_error": "In our tests on 11 semiconductors with no atom heavier than tellurium, r²SCAN's split-off energies were typically 5% under the measured ones (in Carrier and Wei, arXiv:cond-mat/0403409), while its gaps are usually too narrow, and its spin splittings have had only one test against measurement (Sakano et al., arXiv:1205.3005)."}, "notes": ["The bands, and so the gap, were made self-consistent with spin–orbit coupling, with no atom moved.", "The crystal has an inversion, which with time reversal keeps every level twofold, so no band's spins are split.", "Coordinates of k are in the reciprocal axes of the conventional cell.", "The remaining notes are on the crystal's structure and ground state.", "Without spin–orbit coupling, the gap in r²SCAN+rVV10 of a halide of Tl or Pb is typically about 10% too narrow.", "With spin–orbit coupling a gap in r²SCAN+rVV10 is usually too narrow, so it needn't be nearer the real one than the gap without."], "values": {"r²SCAN_gap_without_the_coupling_eV": 2.35, "r²SCAN_gap_with_the_coupling_eV": 1.38, "valence_top_at": "zone-boundary point k = (0, 1, 0)", "conduction_bottom_at": "zone-boundary point k = (0, 1, 0)", "valence_spin_splitting_meV": 0, "valence_spin_splitting_coefficient_α_eV_Å": 0, "conduction_spin_splitting_meV": 0, "conduction_spin_splitting_coefficient_α_eV_Å": 0}, "structure": {"cell": {"a": 8.324, "b": 8.286, "c": 14.802, "beta": 105.02}, "sites": [["Cs", "2a", 0, 0, 0], ["Rb", "4i", 0.1355, 0, 0.3551], ["Pb", "4i", 0.4057, 0, 0.7897], ["Br", "2b", 0, 0.5, 0], ["Br", "4i", 0.2737, 0, 0.5871], ["Br", "8j", 0.1689, 0.2562, 0.8019]], "relaxed_in": "r²SCAN+rVV10", "starting_structure": "a calculated one from the Alexandria database"}, "ground_state": {"method": "r²SCAN+rVV10", "program": "dft", "energy_above_hull_meV_per_atom": 53, "magnetic_order": "none"}, "notes_on_the_results": {"notes": ["Without the coupling, neither edge is a threefold level that lies clear of the other bands, so no split-off energy is given."]}, "run_times": {"this_property": ["r²SCAN single point (12 atoms, 24 k-points): 4 s on 4 vCPUs (AMD EPYC).", "r²SCAN single point (12 atoms, 96 k-points): 6 s on 16 vCPUs (AMD EPYC).", "r²SCAN single point with band energies (12 atoms, 24 k-points, bands at 49 k-points): 6 s on 16 vCPUs (AMD EPYC).", "r²SCAN single point with band energies (12 atoms, 24 k-points, bands at 10 k-points): 6 s on 4 vCPUs (AMD EPYC).", "r²SCAN+SOC single point with band energies (12 atoms, 24 k-points, with a search for the band edges over many further k-points): 22 s on 16 vCPUs (Intel Xeon).", "Together these used 9.7 vCPU-minutes."]}}